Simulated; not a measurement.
{"formula": "Ag3Sb", "space_group": "Pmmn", "property": "orbital make-up of the electronic states", "method": {"name": "r²SCAN, with Löwdin's projections of the states", "program": "our DFT code", "known_error": "In our tests on 61 crystals, our DFT code and VASP agreed within 0.05 eV on a centre and 1 point on a share nine times in ten, but another choice of orbitals often changes a share by 10 to 60% of itself, and typically moves a centre by 0.1 eV, or by 0.3 for an early metal's d and 0.7 for a metal's p."}, "notes": ["Our DFT code projects the states on free atoms' orbitals, made orthogonal by Löwdin's method, and our own script averages over energy, so counts and shares are approximate.", "A shell's centre is the mean energy of the middle 80% of its filled states, over all its element's atoms, and its marks are the means around their 10% and 90% points. Its count includes its share of the bonds, so a formally empty shell has one too.", "Energies are from the Fermi level, and states are counted down to −12 eV, or −17 for Sb 5s and Sb 5p. A shell may have gaps between its marks, so its centre is a mean and needn't be a level. Weight in a distant band can pull a mark far out, and the centre too.", "Densities of states are of both spins, and are converged to about 5%, except beside narrow peaks and in dips. Those at the Fermi level are averaged over about 0.1 eV, so beside a steep edge they take in its tail.", "The rest of the states lies in shells that aren't named, such as most elements' outer s, or in no orbital, as between the atoms. Most metals' empty p shells aren't projected on, so their neighbours' counts and shares take in part of that weight.", "These states are calculated without spin–orbit coupling, which would split Sb 5p."], "structure": {"origin_choice": 2, "cell": {"a": 4.872, "b": 5.999, "c": 5.327}, "sites": [["Ag", "2a", 0.25, 0.25, 0.1734], ["Ag", "4e", 0.25, 0.0016, 0.6534], ["Sb", "2b", 0.25, 0.75, 0.1711]], "relaxed_in": "r²SCAN", "starting_structure": "a measured one from the Crystallography Open Database"}, "values": {"filled_shells": {"Ag 4d": {"electrons_per_atom": 9.9, "centre_eV": -5.12, "lower_mark_eV": -6.2, "upper_mark_eV": -3.9}, "Sb 5s": {"electrons_per_atom": 1.8, "centre_eV": -9.63, "lower_mark_eV": -11.0, "upper_mark_eV": -3.0}, "Sb 5p": {"electrons_per_atom": 4.0, "centre_eV": -3.5, "lower_mark_eV": -6.6, "upper_mark_eV": -0.7}}, "states_at_the_fermi_level_per_eV_per_atom": 0.2, "mean_states_per_eV_per_atom_in_ranges_from_the_fermi_level": {"−1.5 to 0 eV": 0.28, "−0.3 to 0 eV": 0.2, "0 to 0.3 eV": 0.17, "0 to 1.5 eV": 0.28}, "shares_at_the_fermi_level_percent": {"Sb 5p": 51, "Ag 4d": 14, "Sb 5s": 5, "the rest": 30}, "states_at_the_fermi_level_per_eV_per_atom_of_its_element": {"Ag 4d": 0.036, "Sb 5s": 0.039, "Sb 5p": 0.41}}, "ground_state": {"method": "r²SCAN", "program": "our DFT code", "energy_above_hull_meV_per_atom": 44, "magnetic_order": "none"}, "notes_on_the_results": {"notes": ["Within 1.5 eV of the Fermi level the density of states, per eV and atom and averaged over about 0.1 eV, is highest (0.43) at +0.95 eV. Within 1.5 eV of the Fermi level it is lowest (0.17) at +0.15 eV."]}, "run_times": {"this_property": ["Our DFT code, r²SCAN single point with density of states (8 atoms, 294 k-points, 2,002-point k-mesh for the density of states): 19 s on 16 vCPUs (AMD EPYC)."]}}